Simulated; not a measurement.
{"formula": "RuRh2Pt", "space_group": "I-4m2", "property": "relaxed structure and formation energy", "method": {"name": "r²SCAN", "program": "dft", "known_error": "On alloys and other crystals with few anions or none in our tests, it missed measured formation enthalpies by 0.05 eV per atom and volumes by 1.5% on average. Its competing phases and elements may have used any of our builds. Put on one zero, their energies agreed within 0.13 meV per atom in nine of ten, but about one magnetic run in fifty ended in another state."}, "notes": ["A learned potential took the relaxation's first steps, and DFT finished it. No distortion of lower symmetry was looked for, except any that an order of spins or orbitals brings, so the crystal may be unstable against one.", "The values with spin–orbit coupling rest on a further run, with no atom moved. All the others leave it out.", "The hull is built from a list of measured and predicted phases of these elements, in the same method. Most of those were relaxed by a learned potential and then loosely by DFT, which in a few left the potential's cell as it was.", "In our tests the cohesive energies of 22 transition metals missed by 0.4 eV per atom on average, and a compound carries its elements' errors in proportion.", "The states at the Fermi level are averaged over about 0.1 eV.", "A label such as Rh1 counts that element's sites, in the structure's order.", "The formation energy is relative to hcp Ru, fcc Rh and fcc Pt."], "values": {"formation_energy_eV_per_atom": 0.007, "energy_above_hull_meV_per_atom": 48, "cohesive_energy_eV_per_atom": 5.71, "band_gap_eV": 0.0, "states_at_fermi_level_per_eV_per_atom": 1.15, "unenhanced_sommerfeld_coefficient_mJ_per_K2_per_mol_of_atoms": 2.7, "density_g_per_cm3": 14.86, "volume_Å3_per_atom": 14.02, "magnetic_order": "none", "formation_energy_with_spin_orbit_eV_per_atom": 0.003, "band_gap_with_spin_orbit_eV": 0.0, "states_at_fermi_level_with_spin_orbit_per_eV_per_atom": 1.13, "dimensions_of_bonding": 3, "is_polar": false, "nearest_neighbours_Å": {"Rh–Pt": 2.7, "Ru–Rh": 2.7}, "neighbours": {"Ru": "8 Rh (4 at 2.70 and 4 at 2.71 Å) and 4 Pt at 2.71 Å [cuboctahedron]", "Rh1": "4 Ru at 2.70 Å, 4 Rh at 2.71 Å and 4 Pt at 2.71 Å [cuboctahedron]", "Rh2": "4 Pt at 2.70 Å, 4 Ru at 2.71 Å and 4 Rh at 2.71 Å [cuboctahedron]", "Pt": "8 Rh (4 at 2.70 and 4 at 2.71 Å) and 4 Ru at 2.71 Å [cuboctahedron]"}, "shortest_distances_of_other_pairs_Å": {"Ru–Ru": 3.82, "Pt–Pt": 3.82}, "lowest_mixture_of_other_formulas": [{"formula": "Ru3Rh5Pt4", "space_group": "Pmm2", "share_of_atoms": 0.75, "formation_energy_eV_per_atom": -0.043, "structure_is_from": "our own calculations"}, {"formula": "RuRh8", "space_group": "I4/mmm", "share_of_atoms": 0.161, "formation_energy_eV_per_atom": -0.002, "structure_is_from": "Alexandria"}, {"formula": "RuRh", "space_group": "P-3m1", "share_of_atoms": 0.089, "formation_energy_eV_per_atom": -0.008, "structure_is_from": "Alexandria"}], "energy_above_that_mixture_meV_per_atom": 41}, "structure": {"cell": {"a": 3.817, "c": 7.7}, "sites": [["Ru", "2a", 0, 0, 0], ["Rh", "2b", 0, 0, 0.5], ["Rh", "2c", 0, 0.5, 0.25], ["Pt", "2d", 0, 0.5, 0.75]], "relaxed_in": "r²SCAN", "before_relaxation": {"source": "a calculated one from the Alexandria database", "space_group": "I-4m2", "cell": {"a": 3.856, "c": 7.768}, "sites": [["Ru", "2a", 0, 0, 0], ["Rh", "2b", 0, 0, 0.5], ["Rh", "2c", 0, 0.5, 0.25], ["Pt", "2d", 0, 0.5, 0.75]]}}, "notes_on_the_results": {"notes": ["The crystal lies 48 meV per atom above another structure of this formula, one from our own calculations in space group P4/mmm. That structure has a formation energy of −0.040 eV per atom and 14.0 Å³ per atom, and is listed with 4 atoms in its primitive cell. On its own mesh of k-points, that structure's gap is zero in r²SCAN.", "No lower state came from starting with parallel or opposed spins."]}, "run_times": {"relaxation_and_ground_state": ["The learned potential PET-MAD, first guess at the structure, which DFT may not use (4 atoms): 9 s on 4 vCPUs (Intel Xeon).", "r²SCAN single point, 17 runs: from 4 s (4 atoms, 600 k-points, light settings) to 36 s (8 atoms, 300 k-points, spin-polarised, light settings) on 4 vCPUs, summing to 4.8 min.", "r²SCAN single point, 2 runs (8 atoms, 1,944 k-points, spin-polarised): 31 to 43 s each on 16 vCPUs (AMD EPYC).", "r²SCAN relaxation (4 atoms, 800 k-points, 6 steps): 16 s on 4 vCPUs (AMD EPYC).", "r²SCAN relaxation, 2 runs: 18 s (4 atoms, 3,888 k-points, 4 steps) and 34 s (8 atoms, 1,944 k-points, 3 steps) on 16 vCPUs.", "r²SCAN single point with band energies (4 atoms, 800 k-points, bands at 301 k-points): 37 s on 4 vCPUs (Intel Xeon).", "r²SCAN single point with density of states (4 atoms, 15×15×15 k-mesh): 63 s on 4 vCPUs (Intel Xeon).", "r²SCAN+SOC single point with density of states (4 atoms, 15×15×15 k-mesh): 20 s on 16 vCPUs (AMD EPYC).", "Together these used 66 vCPU-minutes."]}}